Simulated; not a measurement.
{"formula": "Te6O11Cl2", "space_group": "Cmcm", "property": "refractive index and optical absorption", "method": {"name": "r²SCAN+rVV10 by independent particles, moved to HSE06's gap, without excitons, local fields, phonons or spin–orbit coupling", "program": "dft", "known_error": "In our tests on 54 crystals with direct gaps over 1.2 eV, it missed the refractive index measured below the gap by 3% on average, while Abbe numbers were about a quarter too high, and absorption near the edge was often only half the measured."}, "notes": ["Local fields would lower the index and the absorption most for light polarised perpendicular to its chains. If p, d or f levels of Te form a band edge, spin–orbit coupling mixes them, which can brighten a weak or forbidden transition, though not one that parity forbids, and can shrink the spread between polarisations.", "The remaining notes are on the crystal's structure and ground state.", "The gap in r²SCAN+rVV10 is typically 20 to 30% too narrow, by our tests.", "With spin–orbit coupling a gap in r²SCAN+rVV10 is usually too narrow, so it needn't be nearer the real one than the gap without."], "caution": "Some of these results are doubtful; see the notes after them.", "values": {"refractive_index_at_long_wavelengths": 2.22, "electronic_permittivity": 4.93, "refractive_index_at_589_nm": 2.31, "refractive_index_at_589_nm_by_polarisation": {"along a": 2.3, "along b": 2.36, "along c": 2.26}, "birefringence_at_long_wavelengths": 0.087, "birefringence_at_589_nm": 0.103, "abbe_number": 19, "onset_of_direct_absorption_at_1_per_μm_eV": 4.26, "onset_above_band_gap_eV": 0.12, "onset_of_direct_absorption_at_10_per_μm_eV": 4.37, "direct_absorption_at_589_nm_per_μm": 0, "efficiency_of_an_ideal_solar_cell_0.5_μm_thick_by_direct_absorption_percent": 0.0}, "structure": {"cell": {"a": 11.728, "b": 6.833, "c": 15.199}, "sites": [["Te", "8f", 0, 0.0804, 0.139], ["Te", "16h", 0.1573, 0.3679, 0.5882], ["Cl", "8g", 0.1649, 0.3038, 0.25], ["O", "4c", 0, 0.9371, 0.25], ["O", "8f", 0, 0.4214, 0.6152], ["O", "16h", 0.1203, 0.0765, 0.5936], ["O", "16h", 0.1517, 0.3351, 0.0366]], "relaxed_in": "r²SCAN+rVV10", "starting_structure": "a calculated one from the Materials Project"}, "ground_state": {"method": "r²SCAN+rVV10", "program": "dft", "energy_above_hull_meV_per_atom": 0, "magnetic_order": "none"}, "notes_on_the_results": {"notes": ["Every transition is moved up by 0.67 eV, which makes the least direct gap 4.20 eV, as in HSE06. The band gap in HSE06 is 4.14 eV, and without phonons nothing is absorbed between the two.", "The transition across r²SCAN+rVV10's least direct gap, at Γ, is forbidden or nearly so: its Kane energy 2|p|²/m is under 0.01 eV. The first transition at that point whose mean Kane energy is 1 eV or more lies 1.00 eV higher.", "Some polarisation reaches 1 per μm at 4.25 eV, and at 4.35 eV all of them do, a spread of 0.10 eV. By axis, it is first reached at 4.27 eV along a, 4.25 eV along b and 4.35 eV along c.", "Up to 11 eV, the mean ε₂, smoothed by 0.1 eV, has a peak of 8.3 at 5.6 eV.", "Spin–orbit coupling, which is left out, narrows the least direct gap by 0.09 eV, and may move the onsets by as much.", "The onsets share the error of HSE06's gap. In our tests on crystals other than halides to which it gave 4 to 6 eV, HSE06 missed 14 measured band gaps by 0.4 eV on average, nearly always too narrow, and 28 edges of absorption by as much, either way.", "The remaining notes are on the crystal's structure and ground state.", "The ground state's band edges weren't searched for again with spin–orbit coupling, so its gap with that may be too wide."]}, "run_times": {"this_property": ["HSE06 single point with band energies (38 atoms, 12 k-points, bands at 6 k-points): 44 s on 16 vCPUs (Intel Xeon).", "r²SCAN+rVV10 single point with independent-particle optics (38 atoms, 32 k-points, 301 bands, k·p interpolation between the k-points): 72 s on 16 vCPUs (Intel Xeon).", "r²SCAN+rVV10 single point with independent-particle optics (38 atoms, 32 k-points, 1 k-point for the optics, 69 empty bands): 44 s on 16 vCPUs (Intel Xeon).", "Together these used 43 vCPU-minutes."]}}